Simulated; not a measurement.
{"formula": "CaAgZnCl5", "space_group": "C2/c", "property": "effective masses", "method": {"name": "r²SCAN+rVV10 without spin–orbit coupling or phonons, as the bare bands' conductivity masses, averaged over each edge's carriers at 300 K", "program": "The DFT code and BoltzTraP2 26.3.1", "known_error": "We have no test on bands as narrow as its holes', whose masses depend strongly on the functional, and whose real carriers often hop as small polarons, while in our tests the electrons' masses of 12 semiconductors were 8% off HSE06's."}, "notes": ["A carrier's mass is the harmonic mean over directions.", "The distance to the next band is the least at one k-point, among the states within 0.1 eV of the edge.", "Coordinates of k are in the reciprocal axes of the conventional cell.", "The remaining notes are on the crystal's structure and ground state.", "r²SCAN+rVV10 puts Cu's and Ag's filled d levels too high, so such a compound's gap is typically 1 to 2 eV too narrow, and can close."], "values": {"electron_mass_mₑ": 0.46, "electron_masses_by_direction_mₑ": {"along b": 0.43, "at 5° from the normal to the bc plane": 0.44, "at 5° from c": 0.54}, "electron_density_of_states_mass_mₑ": 0.45, "effective_density_of_conduction_states_at_300_K_per_cm3": 7.7e+18, "conduction_bottom_at": "Γ", "distance_to_the_next_conduction_band_eV": 1.3, "hole_mass_mₑ": 6.4, "hole_masses_by_direction_mₑ": {"at 12° from a": 3.4, "along b": 9.9, "at 12° from the normal to the ab plane": 13}, "hole_density_of_states_mass_mₑ": 7.6, "effective_density_of_valence_states_at_300_K_per_cm3": 5.3e+20, "valence_top_at": "near k = (0.43, 0, −0.29)", "distance_to_the_next_valence_band_eV": 0.0}, "structure": {"cell": {"a": 8.799, "b": 10.885, "c": 9.49, "beta": 115.19}, "sites": [["Ag", "4e", 0, 0.3502, 0.25], ["Ca", "4a", 0, 0, 0], ["Zn", "4e", 0, 0.6724, 0.25], ["Cl", "4e", 0, 0.1147, 0.25], ["Cl", "8f", 0.1429, 0.2095, 0.6542], ["Cl", "8f", 0.1658, 0.4589, 0.9403]], "relaxed_in": "r²SCAN+rVV10", "starting_structure": "a calculated one from the Alexandria database"}, "ground_state": {"method": "r²SCAN+rVV10", "program": "dft", "energy_above_hull_meV_per_atom": 53, "magnetic_order": "none"}, "run_times": {"this_property": ["r²SCAN+rVV10 single point with band energies, 5 runs (16 atoms, 30 k-points): from 11 s (bands at 44 k-points) to 68 s (bands at 320 k-points) on 16 vCPUs (Intel Xeon), summing to 3.0 min.", "r²SCAN+rVV10 single point with band energies, 2 runs (16 atoms, 30 k-points): 23 s (bands at 5 k-points) and 26 s (bands at 1 k-point) on 4 vCPUs (Intel Xeon).", "BoltzTraP2, band interpolation and Boltzmann transport (16 atoms, 5 bands, 460 irreducible k-points): 19 s on 4 vCPUs (AMD EPYC).", "Together these used 52 vCPU-minutes."]}}